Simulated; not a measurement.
{"formula": "NiPd5Te", "space_group": "P4/mmm", "property": "magnetic moments under pressure", "method": {"name": "r²SCAN, from cells of slightly less and more volume with the shape and atoms relaxed, at 0 K", "program": "dft", "known_error": "In our tests of r²SCAN on three strongly magnetic metals, the net moment's fall with pressure was within 12% of the measured one in two of them, but three times too small in YFe₂, and in 29 crystals whose d ln m/d ln V was 1 or more, another meta-GGA found no magnetic order in half, and typically differed by a factor of two in the rest."}, "notes": ["The values leave out spin–orbit coupling.", "The remaining notes are on the crystal's structure and ground state.", "r²SCAN can give a metal moments that are too large, or that the real one lacks, and can choose the wrong order."], "caution": "Some of these results are doubtful; see the notes after them.", "values": {"log_moment_slope_with_log_volume": 0.76, "hydrostatic_bulk_modulus_GPa": 147}, "structure": {"cell": {"a": 3.94, "c": 7.414}, "sites": [["Ni", "1a", 0, 0, 0], ["Pd", "1c", 0.5, 0.5, 0], ["Pd", "4i", 0, 0.5, 0.2558], ["Te", "1d", 0.5, 0.5, 0.5]], "relaxed_in": "r²SCAN", "starting_structure": "a calculated one from the Alexandria database"}, "ground_state": {"method": "r²SCAN", "program": "dft", "energy_above_hull_meV_per_atom": 51, "magnetic_order": "antiferromagnetic"}, "notes_on_the_results": {"notes": ["With 2% less and more volume (steps of 0.02 in ln V), and the shape and atoms relaxed, in the same magnetic order, the pressure changes by +3.09 and −2.78 GPa, which is a bulk modulus of 147 GPa. Each 1% of volume changes a by 0.37% and c by 0.27%.", "The integral of the spin density's size, which is 0.23 μB per atom, changes by −1.62% when squeezed and by +1.43% when stretched, so d ln m/d ln V is 0.76.", "Its elastic constants didn't settle whether the structure is mechanically stable, and these results are for it with its symmetry kept."]}, "run_times": {"this_property": ["r²SCAN relaxation in a fixed cell, 6 runs (14 atoms, 400 k-points, spin-polarised): from 46 s (1 step) to 1.7 min (3 steps) on 16 vCPUs (Intel Xeon), summing to 6.8 min."]}}